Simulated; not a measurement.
{"material": "amorphous Al₈₇La₁₃ oxide", "nominal_atomic_percent": {"Al": 34.8, "La": 5.2, "O": 60.0}, "how_its_cells_were_made": "The learned potential PET-MAD-S 1.6 cooled 6 melts of about 100 atoms (starting temperature 3200 to 3600 K) at 70 to 78 K/ps, with its pressure corrected to DFT's, to 45% of their starting temperature, and then to 300 K in a few ps. VASP, in r²SCAN+rVV10 without spin, then relaxed each glass's atoms and volume at 0 K. Springs kept the hot anions from pairing. So fast a quench leaves more disorder than a real glass has, and the composition may really crystallise or unmix.", "cell": "Number 3 of 6. One cell's values scatter about the glass's.", "atoms_in_the_cell": {"Al": 35, "La": 5, "O": 60}, "structure": {"method": "A learned potential's quench, last relaxed in r²SCAN+rVV10 by our DFT code.", "cubic_cell_side_angstrom": 10.579, "positions_angstrom": {"Al": [[7.03, 9.76, 5.05], [7.65, 5.28, 7.84], [9.72, 1.92, 6.14], [8.01, 4.38, 4.74], [9.96, 5.44, 2.83], [7.98, 2.0, 3.6], [1.37, 6.27, 8.07], [8.61, 7.26, 5.77], [10.56, 5.06, 6.02], [0.21, 8.34, 1.92], [5.17, 3.95, 3.29], [5.57, 3.41, 6.35], [4.59, 8.18, 9.67], [6.41, 0.21, 10.35], [2.93, 10.06, 2.17], [1.78, 9.59, 8.27], [9.64, 0.87, 9.18], [10.04, 8.78, 9.49], [1.74, 0.04, 5.25], [3.27, 0.37, 10.11], [2.49, 4.93, 10.01], [6.17, 9.13, 2.22], [7.08, 6.68, 2.98], [0.93, 7.55, 4.6], [7.42, 2.12, 8.19], [8.3, 7.24, 0.31], [6.89, 8.39, 8.13], [9.71, 10.0, 4.35], [4.72, 2.81, 0.37], [6.01, 5.47, 10.16], [3.18, 5.47, 5.33], [8.81, 0.11, 1.52], [4.58, 5.91, 7.61], [10.04, 3.82, 8.44], [4.2, 1.24, 4.69]], "La": [[2.46, 2.76, 7.67], [4.41, 8.67, 5.88], [1.99, 3.12, 2.15], [8.51, 3.64, 0.66], [3.53, 6.77, 2.27]], "O": [[8.86, 1.29, 7.52], [8.86, 1.77, 2.09], [7.12, 3.56, 3.3], [8.04, 0.34, 4.13], [7.61, 6.98, 7.19], [5.09, 7.63, 8.07], [9.54, 5.29, 7.46], [10.29, 2.48, 9.59], [7.91, 6.21, 4.5], [8.32, 8.33, 9.3], [2.39, 0.75, 8.67], [4.47, 9.22, 1.87], [9.68, 9.58, 2.58], [6.08, 3.88, 0.28], [4.04, 4.25, 6.71], [7.02, 10.47, 1.42], [5.89, 5.13, 8.44], [10.55, 4.13, 1.85], [3.16, 9.2, 9.62], [4.85, 6.71, 0.08], [10.03, 7.74, 0.45], [3.31, 4.55, 3.81], [4.55, 6.42, 5.92], [4.89, 1.13, 10.36], [2.38, 5.24, 1.1], [1.9, 8.7, 1.86], [7.74, 5.85, 9.98], [0.07, 0.82, 5.17], [7.66, 1.26, 9.72], [3.07, 6.0, 8.67], [7.07, 7.79, 1.48], [2.31, 9.5, 6.58], [10.36, 6.89, 5.73], [0.92, 4.82, 9.08], [2.9, 0.26, 3.76], [8.68, 8.92, 5.29], [4.41, 2.87, 2.09], [0.07, 10.14, 8.45], [5.87, 2.16, 7.49], [6.55, 9.43, 6.73], [8.19, 3.68, 8.63], [7.02, 4.43, 6.23], [3.31, 3.37, 10.01], [8.55, 2.66, 5.11], [5.98, 9.3, 9.59], [0.78, 9.25, 4.47], [2.54, 0.8, 1.07], [9.64, 10.36, 0.03], [0.16, 3.22, 6.81], [0.26, 6.95, 3.04], [2.6, 7.07, 4.54], [5.13, 2.77, 4.73], [6.44, 8.4, 3.83], [5.6, 5.67, 2.91], [2.84, 1.46, 5.82], [9.89, 4.64, 4.44], [5.41, 0.01, 4.73], [8.47, 5.86, 1.97], [1.69, 5.39, 6.46], [0.9, 7.87, 8.6]]}}, "density": {"method": "The volume that VASP's r²SCAN+rVV10 gave after the learned potential's quench.", "known_error": "It was 4% from the measured density (root mean square) in 45 oxide glasses and dense films.", "g_per_cm3": 3.65}, "thermal_conductivity": {"method": "Calculated by the harmonic theory of Allen and Feldman, in r²SCAN+rVV10 without spin, by our plane-wave PAW DFT code. That relaxed the cell's atoms again at its volume, to 0.003 eV/Å, and found its force constants by perturbation theory, at 500 eV and Γ. They were interpolated to 4×4×4 wavevectors, with the long-ranged forces of the Born charges. A mode's diffusivity sums its couplings to the others by the heat flux, and we gave that sum's delta function a Gaussian's standard deviation of 1.4 meV, which is four spacings of the lower half of the modes. The modes have Bose–Einstein statistics, and the structure is frozen at every temperature. Anharmonicity, the long free paths of sound waves, any electrons' heat and a film's interfaces are left out.", "known_error": "It usually reads low, and it failed its check on films. For about 55 bulk oxide glasses at room temperature, it gave a median 0.8 of the measured value, and 0.65 to 1.1 for eight in ten. About a quarter of those were measured as diffusivities, which we multiplied by our own heat capacities. For 19 oxide and nitride films the median was 0.8 too, but that range was 0.5 to 1.6, and it predicted the changes between one laboratory's films no better than assuming none. In–Zn and In–Ga–Zn oxides read 0.45 to 0.75, and no oxide of Hf or Zr could be checked. Other temperatures are nearly unchecked, and the cold values can be much lower still, as Si₃N₄'s was at 100 K.", "at_300_k_w_per_m_k": 1.22, "along_x_y_and_z_at_300_k_w_per_m_k": [1.27, 1.22, 1.16], "by_temperature_w_per_m_k": {"100 K": 0.468, "150 K": 0.74, "200 K": 0.95, "250 K": 1.11, "300 K": 1.22, "400 K": 1.37, "500 K": 1.45, "600 K": 1.51}}, "dielectric_response": {"method": "Perturbation theory in r²SCAN+rVV10 by our DFT code, on a shifted 2×2×2 mesh, with the ions' part from the harmonic modes at Γ. One soft mode can dominate that part in a cell.", "known_error": "These weren't themselves checked against measurements. In 356 oxide cells both constants were a median 2% above those of a method in VASP, whose static constant erred by about 25% against measured oxides. That one was 1.6 to 1.8 times too high for five of nine films with much La or Zr, and only 0.4 to 0.6 of the four highest measured constants, those of Nb₂O₅, SrTa₂O₆, LaLuO₃ and a bismuth borate.", "electronic_dielectric_constant": 2.98, "static_dielectric_constant": 9.28, "mean_born_charges_e": {"Al": 2.72, "La": 3.92, "O": -1.92}}, "run_times": ["r²SCAN+rVV10 relaxation, perturbation theory with a field and Allen–Feldman sums in our DFT code (100 atoms): 391 s on 16 vCPUs (AMD EPYC)."]}